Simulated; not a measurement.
{"formula": "K3NiO2", "space_group": "P4_12_12", "property": "band gap and magnetic moments under pressure", "method": {"name": "r²SCAN, from cells of slightly less and more volume with the shape and atoms relaxed, at 0 K", "program": "dft", "known_error": "In our tests of r²SCAN on nine mostly stiff crystals without moments, the gap's dE/d ln V was on average 1.0 eV from the measured one and its dE/dP 7 meV per GPa, though a soft crystal's error per GPa can be many times that, and those tests say nothing of a magnet's slopes."}, "notes": ["The remaining notes are on the crystal's structure and ground state.", "r²SCAN can choose the wrong magnetic order, or give one to a crystal that really has none."], "caution": "Some of these results are doubtful; see the notes after them.", "values": {"gap_slope_with_pressure_meV_per_GPa": -15.8, "gap_slope_with_log_volume_eV": 0.39, "least_direct_gap_slope_with_log_volume_eV": 0.24, "log_moment_slope_with_log_volume": 0.22, "hydrostatic_bulk_modulus_GPa": 25.0}, "structure": {"cell": {"a": 6.022, "c": 13.744}, "sites": [["K", "4a", 0.0568, 0.0568, 0], ["K", "8b", 0.0232, 0.4771, 0.6247], ["Ni", "4a", 0.5041, 0.5041, 0], ["O", "8b", 0.1987, 0.2116, 0.2382]], "relaxed_in": "r²SCAN", "starting_structure": "a measured one from the Crystallography Open Database"}, "ground_state": {"method": "r²SCAN", "program": "dft", "energy_above_hull_meV_per_atom": 0, "band_gap_eV": 0.84, "magnetic_order": "ferromagnetic", "kind_of_order_is_decided_in_this_method": false}, "notes_on_the_results": {"notes": ["With 2% less and more volume (steps of 0.02 in ln V), and the shape and atoms relaxed, in the same magnetic order, the pressure changes by +0.52 and −0.48 GPa, which is a bulk modulus of 25.0 GPa. Each 1% of volume changes a by 0.19% and c by 0.62%.", "The r²SCAN gap changes by −7 meV when squeezed and by +8 meV when stretched, so dE/d ln V is 0.39 eV and dE/dP is −15.8 meV per GPa.", "The least direct gap changes by −4 meV when squeezed and by +5 meV when stretched, so its dE/d ln V is 0.24 eV and its dE/dP is −9.4 meV per GPa.", "The integral of the spin density's size, which is 0.21 μB per atom, changes by −0.44% when squeezed and by +0.45% when stretched, so d ln m/d ln V is 0.22. The net moment doesn't change.", "A slope of under 1 eV in the volume is within the method's error, so even its sign is unsure.", "The remaining notes are on the crystal's structure and ground state.", "The magnetic order is undecided, since the lowest states are too close to rank with confidence.", "The gap depends on the order: in r²SCAN and on the same k-points, another state, with opposed spins and no net moment, has a gap that is 0.08 eV wider.", "Without a U, the gap in r²SCAN of a compound with moments on an open d shell can be several times too narrow."]}, "run_times": {"this_property": ["r²SCAN relaxation in a fixed cell, 5 runs (24 atoms, 72 k-points, spin-polarised): from 26 s (1 step) to 97 s (4 steps) on 16 vCPUs, summing to 4.4 min.", "r²SCAN single point with band energies, 3 runs (24 atoms, 72 k-points, bands at 46 k-points, spin-polarised): 22 to 87 s each on 16 vCPUs, summing to 2.5 min.", "Together these used 1.8 vCPU-hours."]}}